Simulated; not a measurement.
{"formula": "Bi2Te3", "space_group": "R-3m", "property": "a dopant's or impurity's charge states, levels and formation energy", "of": {"defect": "Fe on Bi's site"}, "series": ["Guests on Bi's site in Bi2Te3 (R-3m)", "Fe on Bi's site in different crystals"], "results": {"r²SCAN+rVV10": {"method": {"name": "r²SCAN+rVV10 supercell at one k-point, searched from several starting structures in PBEsol, corrected for its size, and set against HSE06's band edges, with the energies of the states that are stable or nearly so from a larger supercell of 95 atoms at four k-points", "program": "VASP 6.6.1 for the supercells and the alignment of the band edges, and our DFT code for the host's permittivities, gap in HSE06 and competing phases, with our own scripts for the search, the relaxations and the size correction", "known_error": "As it's run here, against 45 measured levels of 3d metals on a site (19 in Si or Ge), this method was 0.21 eV off on average, or 17% of the gap (101% at worst), and mostly too high, where guessing mid-gap is 24% off. Any that it didn't find in the gap (8) count as at its edge. That missed our pass mark, since it often mistook the change from one guest to another. As it's run here, 30 levels of 3d metals were 0.19 eV from measured ones on average, or 22% of their mean depth, and mostly too high. Any that it didn't find in the gap (1) count as at its edge. For impurities of all sorts it missed our pass mark in Ge, since it lacked over a fifth of the levels and it often mistook the change from one guest to another: 29 levels were 24% of the gap off on average, and mostly too high. The tests of the method as it's run here weren't blind: the calculation, and our rules for which values count, were refined after results on those cases had been seen, though nothing was fitted to them. With earlier builds and no larger supercell, a blind test passed our mark on 28 levels of Ti to Cu, nearly all in tetrahedral semiconductors, whose depths were 0.18 eV from measured ones on average (21% of the mean depth), though both in gaps of over 3.5 eV were 0.8 eV too high. Formation energies were checked only for 8 interstitial 3d metals in Si, and were 0.43 eV (16%) from measured ones on average, and mostly too low.", "formation_energies": "They are VASP's, all lowered by 0.02 eV, which is our DFT code's difference from it on single points at a charge of −1, each with its own elements. That is because VASP's PAW files here are lighter."}, "values": {"host_band_gap_in_HSE06_eV": 0.84, "stable_charges": [0, -1], "transition_levels": [{"charges": "0/-1", "above_valence_band_eV": 0.38, "below_conduction_band_eV": 0.46}], "formation_energy_with_fermi_level_at_valence_band_top_eV": {"+1": 0.96, "0": 0.84, "-1": 1.22, "-2": 2.31}, "formation_energy_with_fermi_level_in_mid_gap_eV": 0.8, "growth_for_these_energies": {"favours_the_defect": "most", "chemical_potentials_from_elements_at_0_K_eV": {"Fe": -0.1, "Bi": -0.52}, "in_equilibrium_with": ["solid FeTe₂ from the Materials Project", "solid FeTe from the Materials Project"]}, "unpaired_electrons": {"0": 5, "-1": 4}}, "bader_charges": {"method": "Bader's partition of r²SCAN+rVV10's density in our DFT code, on VASP's structures and spins, in units of e. They are usually much smaller than formal charges.", "by_the_cell's_charge": {"0": {"guest": 0.88, "atom_that_it_replaces": 0.75, "nearest_neighbours": [{"element": "Te", "count": 5, "mean_charge": -0.55, "in_the_perfect_crystal": -0.51}]}, "−1": {"guest": 0.8, "atom_that_it_replaces": 0.75, "nearest_neighbours": [{"element": "Te", "count": 6, "mean_charge": -0.6, "in_the_perfect_crystal": -0.54}]}}}, "second_code": {"method": "Our DFT code repeated the stable states in r²SCAN+rVV10 as single points on VASP's structures and spins, with its own PAW files and its own energies of the elements. It then searched each for a lower electronic state, with the spin free and the atoms held. The structures, the band edges, any change in a larger supercell and any hydrogen-like estimate are taken from the first calculation, so those aren't checked.", "levels_above_valence_band": {"(0/−1)": {"VASP_eV": 0.38, "dft_eV": 0.37, "difference_as_percent_of_the_gap": -0.9}}, "formation_energy_from_the_elements_in_mid_gap": {"VASP_eV": 1.24, "dft_eV": 1.22, "difference_as_percent": -1.6}, "search_by_charge": {"0": "It found no state more than 0.05 eV lower.", "−1": "It found no state more than 0.05 eV lower."}}}, "HSE06": {"method": {"name": "HSE06 supercell at one k-point, with the atoms relaxed from where r²SCAN+rVV10 left them after a search in PBEsol, and corrected for its size, with r²SCAN+rVV10's changes of energy in a larger supercell of 95 atoms at four k-points", "program": "Our DFT code, after the semilocal runs in VASP 6.6.1, with our own scripts for the search, the relaxations and the size correction", "known_error": "As it's run here, against 45 measured levels of 3d metals on a site (19 in Si or Ge), this method was 0.18 eV off on average, or 16% of the gap (101% at worst), where guessing mid-gap is 24% off. Any that it didn't find in the gap (7) count as at its edge. That missed our pass mark, since it often mistook the change from one guest to another. As it's run here, 30 levels of 3d metals were 0.18 eV from measured ones on average, or 21% of their mean depth. Any that it didn't find in the gap (5) count as at its edge. For impurities of all sorts it missed our pass mark in Ge, since it lacked over a fifth of the levels and it often mistook the change from one guest to another: 30 levels were 24% of the gap off on average, and mostly too high. The tests of the method as it's run here weren't blind: the calculation, and our rules for which values count, were refined after results on those cases had been seen, though nothing was fitted to them."}, "values": {"host_band_gap_eV": 0.86, "stable_charges": [0, -1], "transition_levels": [{"charges": "0/-1", "above_valence_band_eV": 0.0, "below_conduction_band_eV": 0.86}]}}, "DD-RSH-CAM": {"method": {"name": "DD-RSH-CAM supercell at one k-point, with the atoms relaxed from where r²SCAN+rVV10 left them after a search in PBEsol, and corrected for its size, with r²SCAN+rVV10's changes of energy in a larger supercell of 95 atoms at four k-points", "program": "Our DFT code, after the semilocal runs in VASP 6.6.1, with our own scripts for the search, the relaxations and the size correction", "known_error": "As it's run here, against 42 measured levels of 3d metals on a site (19 in Si or Ge), this method was 0.23 eV off on average, or 19% of the gap (89% at worst), where guessing mid-gap is 24% off. Any that it didn't find in the gap (7) count as at its edge. That missed our pass mark, since it often mistook the change from one guest to another. It gave no value for 3 more. As it's run here, 27 levels of 3d metals were 0.44 eV from measured ones on average, or 51% of their mean depth. We count that as a miss. Any that it didn't find in the gap (7) count as at its edge. It gave no value for 3 more, which may be the harder ones. For impurities of all sorts it missed our pass mark in Ge, since it lacked over a fifth of the levels and it often mistook the change from one guest to another: 30 levels were 23% of the gap off on average, and mostly too high. The tests of the method as it's run here weren't blind: the calculation, and our rules for which values count, were refined after results on those cases had been seen, though nothing was fitted to them."}, "values": {"host_band_gap_eV": 0.7, "stable_charges": [0, -1], "further_charges_may_be_stable": true, "transition_levels": [{"charges": "0/-1", "above_valence_band_eV": null, "below_conduction_band_eV": null}]}}}, "formation_energy_from_the_elements_in_mid_gap": {"about": "The guest comes from its element at 0 K, and any atom that it replaces returns to its own, so no compound limits their chemical potentials. The Fermi level is in the middle of HSE06's gap, and each method has its own lowest charge there. The elements have r²SCAN's structures and magnetic orders in each method, but for weak moments and moves worth under 0.05 eV, and any change that r²SCAN found in a larger supercell is added in each. Unless it's noted otherwise, the r²SCAN and rev-vdW-DF2 values are VASP's, shifted by our DFT code's difference from it on single points in r²SCAN. The HSE06 value comes from the same code and supercells as its levels, with no dispersion forces. The rev-vdW-DF2 value comes from single points in VASP on r²SCAN's structures and spins, at each charge within 0.5 eV of the lowest in r²SCAN. HSE06's and rev-vdW-DF2's formation energies haven't been checked against measurements. The charge in mid-gap is −1 in r²SCAN+rVV10, −1 in HSE06, 0 in rev-vdW-DF2. HSE06's value rests on elemental Fe, and a hybrid is poorly suited to a magnetic metal.", "r²SCAN+rVV10": {"program": "VASP, shifted towards our DFT code", "charge": -1, "energy_eV": 1.22}, "HSE06": {"program": "our DFT code", "charge": -1, "energy_eV": 0.17, "by_charge_with_fermi_level_at_valence_band_top_eV": {"0": 0.6, "−1": 0.6}}, "rev-vdW-DF2": {"program": "VASP, shifted towards our DFT code", "charge": 0, "energy_eV": 1.6}, "agreement": {"on_the_sign": "they agree", "spread_as_percent_of_the_mean_size": 143}}, "explaining_quantities": {"about": "These are for the first supercell, and the charges that came out stable, except those whose energy is only an estimate. Each functional relaxes from the last one's structure, and stops once it's predicted to gain under 8 meV more (16 in r²SCAN, after its first step), so distances may be a few hundredths of an Å off its own minimum, or still the last one's. One k-point can split bonds that should be equal, by as much as 6% for a soft centre in a narrow gap, and so a splitting of that size doesn't show a real distortion. A guest's move off its site may be false too. Orbitals are Kohn–Sham ones at the supercell's one k-point, which misses the band edges, and count from that functional's own valence-band top with no correction for the cell's charge, so they aren't transition levels. The nearest atoms needn't all be bonded.", "host_band_edges_on_r²SCAN+rVV10's_structure_with_the_mean_potentials_aligned": {"r²SCAN+rVV10": {"valence_band_top_eV": 0.0, "conduction_band_bottom_eV": 0.66}, "HSE06": {"valence_band_top_eV": -0.18, "conduction_band_bottom_eV": 0.66}}, "host_static_permittivity_in_r²SCAN_principal_values": [23.5, 102.9, 102.9], "r²SCAN+rVV10": {"moments_and_shares": "within VASP's atomic spheres", "nearest_atoms_of_the_replaced_atom_Å": {"Te": [3.05, 3.08, 3.11, 3.25, 3.27, 3.28]}, "by_charge": {"0": {"nearest_atoms_Å": {"Te": [2.7, 2.76, 2.77, 2.88, 2.91]}, "guest_off_its_site_Å": 0.21, "largest_move_of_a_host_atom_Å": 0.47, "the_cell's_moment_μB": 5, "moment_on_the_guest_μB": 3.63, "highest_filled_orbital": {"eV": -0.27, "percent_on_the_guest": 2}, "lowest_empty_orbital": {"eV": 0.37, "percent_on_the_guest": 80}}, "-1": {"nearest_atoms_Å": {"Te": [2.79, 2.79, 2.8, 2.96, 2.97, 3.13]}, "guest_off_its_site_Å": 0.15, "largest_move_of_a_host_atom_Å": 0.4, "the_cell's_moment_μB": 4, "moment_on_the_guest_μB": 3.4, "highest_filled_orbital": {"eV": 0.1, "percent_on_the_guest": 84}, "lowest_empty_orbital": {"eV": 0.97, "percent_on_the_guest": 70}}}}, "HSE06": {"moments_and_shares": "Hirshfeld's and Voronoi's, in our DFT code", "nearest_atoms_of_the_replaced_atom_Å": {"Te": [3.05, 3.07, 3.09, 3.25, 3.27, 3.27]}, "by_charge": {"0": {"nearest_atoms_Å": {"Te": [2.86, 2.87, 2.87, 2.88, 2.9, 2.9]}, "guest_off_its_site_Å": 0.3, "largest_move_of_a_host_atom_Å": 0.4, "the_cell's_moment_μB": 5, "moment_on_the_guest_μB": 3.84, "highest_filled_orbital": {"eV": -0.27, "percent_on_the_guest": 2}, "lowest_empty_orbital": {"eV": 0.91, "percent_on_the_guest": 39}}, "-1": {"nearest_atoms_Å": {"Te": [2.86, 2.86, 2.87, 2.99, 3.04, 3.18]}, "guest_off_its_site_Å": 0.13, "largest_move_of_a_host_atom_Å": 0.29, "the_cell's_moment_μB": 4, "moment_on_the_guest_μB": 3.62, "highest_filled_orbital": {"eV": -0.28, "percent_on_the_guest": 1}, "lowest_empty_orbital": {"eV": 1.45, "percent_on_the_guest": 3}}}}, "DD-RSH-CAM": {"moments_and_shares": "Hirshfeld's and Voronoi's, in our DFT code", "nearest_atoms_of_the_replaced_atom_Å": {"Te": [3.05, 3.08, 3.11, 3.25, 3.27, 3.28]}, "by_charge": {"-1": {"is_settled": false, "nearest_atoms_Å": {"Te": [2.9, 2.91, 2.92, 3.02, 3.08, 3.2]}, "guest_off_its_site_Å": 0.11, "largest_move_of_a_host_atom_Å": 0.25, "the_cell's_moment_μB": 4, "moment_on_the_guest_μB": 3.8, "highest_filled_orbital": {"eV": -0.31, "percent_on_the_guest": 1}, "lowest_empty_orbital": {"eV": 1.28, "percent_on_the_guest": 2}}}}}, "structure": {"host": {"relaxed_in": "r²SCAN+rVV10", "relaxed_by": "our DFT code", "cell": {"a": 4.395, "c": 31.38}, "sites": [["Bi", "6c", 0, 0, 0.3984], ["Te", "3a", 0, 0, 0], ["Te", "6c", 0, 0, 0.2137]], "starting_structure": "a measured one from the Crystallography Open Database"}, "defect_in_r²SCAN+rVV10": {"supercell_vectors_Å": [[-10.987, 3.806, 0.0], [-2.197, 6.344, -10.46], [-2.197, -8.881, -10.46]], "the_16_nearest_atoms_from_the_guest_by_charge_Å": {"0": [["Te", -0.03, 2.12, 1.67], ["Te", 1.9, -1.34, 1.49], ["Te", -1.93, -1.32, 1.48], ["Te", 1.99, 1.0, -1.83], ["Te", -2.0, 0.96, -1.88], ["Te", -0.01, -2.7, -2.05], ["Bi", 2.17, 3.6, 0.07], ["Bi", -2.22, 3.59, 0.06], ["Bi", 4.33, -0.18, 0.04], ["Bi", -4.35, -0.17, 0.02], ["Bi", -2.17, -3.98, -0.02], ["Bi", 2.18, -3.99, -0.02], ["Bi", -0.01, 2.37, -4.04], ["Bi", -2.18, -1.45, -4.09], ["Bi", 2.21, -1.46, -4.09], ["Te", 2.19, 1.09, 4.63]], "-1": [["Te", -1.95, -1.14, 1.64], ["Te", 2.0, -1.11, 1.61], ["Te", 0.03, 2.26, 1.65], ["Te", -1.98, 1.21, -1.84], ["Te", 0.06, -2.32, -1.85], ["Te", 2.16, 1.28, -1.86], ["Bi", -2.11, -3.72, 0.1], ["Bi", -4.29, 0.02, 0.11], ["Bi", -2.15, 3.77, 0.14], ["Bi", 2.25, -3.72, 0.11], ["Bi", 2.21, 3.78, 0.13], ["Bi", 4.39, 0.03, 0.12], ["Bi", -2.12, -1.21, -3.99], ["Bi", 0.05, 2.6, -3.97], ["Bi", 2.29, -1.21, -3.99], ["Te", 0.08, -2.43, 4.73]]}}}, "notes": {"on all the methods": ["Charges from +3 to −3 were calculated, in a supercell of 50 atoms whose images lie 11.6 Å apart. There, at one mean-value k-point, away from Γ, VASP relaxed 98 defect structures with PBEsol, and then, with r²SCAN+rVV10, the best at each charge that the defect held. A relaxation stops, often at its first step in the second functional, once it is predicted to gain under 4 meV more in the first or 8 meV in the second (16 after its first step), and that gain is counted. One that runs out of steps may have up to 50 meV left. The size correction (after Kumagai and Oba) uses a static permittivity of 23 to 103 by axis. Of the structures in PBEsol, 24 began from random distortions, at charges of +1, 0, −1 and −2. Where PBEsol left other forms near the best there, the lowest few were relaxed in r²SCAN+rVV10 too. Last, four in PBEsol began from the best structure of a nearby charge. That stage found no clearly lower state that is counted. Since the first supercell's size can decide between close structures, five more of them, at charges of 0 and −1, were relaxed in r²SCAN+rVV10 in a larger one too. No clearly lower state came of that.", "Only the nearest neighbours are listed, so longer bonds may be left out.", "Every value leaves out spin–orbit coupling, which in r²SCAN+rVV10 narrows the host's gap by 0.60 eV (88%).", "The host was relaxed with its symmetry kept. On a coarser k-mesh that both codes took, VASP's gap with the supercell's PAW files differs from our DFT code's in HSE06 by −0.060 eV (−7.1%), and in DD-RSH-CAM by −0.023 eV (−3.4%). The conduction-band bottom is set by our DFT code's gap, so depths below it from VASP's cells would change by as much against VASP's own.", "DD-RSH-CAM's share of exact exchange comes from the electronic permittivity in r²SCAN, and wasn't made self-consistent. Fitted to the screening in the random-phase approximation on r²SCAN's bands, its inverse range is 1.16 Å⁻¹.", "Spin–orbit coupling closes the host's gap in r²SCAN, or nearly does, and may invert its bands, so that gap's change may understate how far the edges move.", "The search can still miss a lower structure. In 91 settled defects of a random sample, twelve further random starting structures at each charge that they held lowered the least energy at some Fermi level by over 0.1 eV in 11, in r²SCAN's first supercell. The median of those falls was 0.4 eV (17% of the gap), and the largest 1.9 eV. Counting unstable charges too, 27 of 424 states fell by over 0.1 eV. This record's values include no such further random structures.", "To scale any error here, 0.1 eV is 12% of this crystal's gap in HSE06. The tests and other runs of ours that the methods' notes cite mostly used earlier builds of the programs."], "on r²SCAN+rVV10": ["Aligned by the mean electrostatic potential, HSE06's valence-band top lies 0.18 eV below r²SCAN+rVV10's, and its conduction-band bottom level with r²SCAN+rVV10's, whose gap is 0.66 eV with the supercell's settings. Unless it is said below, a deep level stays put while those edges move, so its depth changes by that edge's shift.", "With r²SCAN+rVV10, VASP also relaxed the states that are stable or nearly so in a larger supercell, of 95 atoms whose images lie 15.2 Å apart, and corrected them likewise. That changed their energies by −0.35 eV at +1, −0.32 eV at 0, −0.23 eV at −1 and −0.24 eV at −2. In that cell they and the perfect crystal were last relaxed with four k-points in place of one, which by itself changed their energies by up to 0.21 eV. But at +1 the run with four can't be used, as it didn't finish, moved the far atoms too or brought one of the defect's levels into a band. So the energy there is less sure, and takes that change from the nearest charge that has its own. The results include those changes, while the structures and the relaxation that follows a capture are the first cell's. Any other charge takes the change of the nearest one that was repeated. Counting from the valence-band top, the first cell alone gave (0/−1) at 0.28 eV. A still larger cell might move the formation energy by up to as much again, either way.", "Where one more hole or electron leaves the structure and the other spins much as they were, the number of such carriers that are taken to move with their band edge grows by at most one, and beyond the stable charges it doesn't fall. ", "No positive state was found to be stable in the gap (though the crossing (+1/0) lies only 0.12 eV inside the valence band).", "At a charge of −1, with four unpaired electrons and 91% of the atoms' spin on one Fe, it has 6 Te at 2.79 to 3.13 Å, where Bi had 6 Te at 3.06 to 3.26 Å.", "At a charge of 0 the defect can capture an electron from the conduction-band bottom, which frees 0.46 eV. The atoms then move, by 4.9 amu^½ Å in mass-weighted distance, and give 0.18 eV to phonons. Of that relaxation, 0.05 eV is the correction for the cell's size, mostly for the ions' polarisation beyond it. The motion and its forces are only those within the cell. By the forces that set off that motion, the phonons' mean energy is 10 meV. Any error in HSE06's gap passes into these energies. This isn't the light of a transition within Fe's own d or f shells, which wasn't calculated. In our tests of an earlier version of this method in GaN, emission peaks were 0.15 to 0.9 eV too low, or 4 to 26% of its gap. In r²SCAN+rVV10 a larger supercell with four k-points makes the relaxation energy 44% lower. If the defect's level is nearly degenerate, those four can hide a real Jahn–Teller distortion, and that cell's value may itself be too low. Neither cell's value is known to be right. This capture's own is the first cell's, so it and the distance, Huang–Rhys factor, barrier and emission that go with it can't be trusted. The zero-phonon line doesn't depend on it.", "Where Fe has a partly filled d or f shell, its levels are less sure, since r²SCAN misplaces such a shell.", "At a charge of +3 and +2, where it isn't stable, the last carriers may be the band's own, which only so small a cell holds near the defect.", "The chemical potentials rest on energies at 0 K in r²SCAN+rVV10, by our DFT code, of the elements, the host and any competing phases, each relaxed within its symmetry and searched for lower magnetic states in small cells. Those phases were picked from lists of known and predicted crystals by earlier calculations and learned potentials' estimates, so one may have been missed. Unmeasured cells that seem to be only the host with a little of the guest weren't counted."], "on HSE06": ["Our DFT code then relaxed the perfect cell and seven of the defect's structures in HSE06, on the same lattice but without dispersion forces. The perfect cell's atoms moved by up to 0.03 Å, which gained 0.03 eV, and the defect's structures were given the same moves beforehand. The valence-band top and the gap of 0.86 eV are HSE06's by our DFT code for the crystal's own cell, whose atoms were relaxed likewise, but on a k-mesh and with its symmetry kept. That widened the gap by 0.02 eV.", "At each structure's end our DFT code searched for a lower electronic state, with the net spin free. The atoms were held in that search, so it can miss a state that is lower only once they have moved. For the states that count it found none more than 0.03 eV lower.", "With r²SCAN+rVV10, VASP also relaxed the states that are stable or nearly so in a larger supercell, of 95 atoms whose images lie 15.2 Å apart, and corrected them likewise. That changed their energies by −0.35 eV at +1, −0.32 eV at 0, −0.23 eV at −1 and −0.24 eV at −2. In that cell they and the perfect crystal were last relaxed with four k-points in place of one, which by itself changed their energies by up to 0.21 eV. But at +1 the run with four can't be used, as it didn't finish, moved the far atoms too or brought one of the defect's levels into a band. So the energy there is less sure, and takes that change from the nearest charge that has its own. HSE06 wasn't run in that cell, and its energies at those charges are given the same changes. Any other charge takes the change of the nearest one that was repeated.", "As the Fermi level rises through the gap, the defect's charge goes from 0 to −1. (0/−1) lies 0.00 eV above the valence-band top and 0.86 eV below the conduction-band bottom. No positive state was found to be stable in the gap.", "Counting from the valence-band top, the study from r²SCAN+rVV10's energies, in HSE06's gap of 0.84 eV on r²SCAN's structure, has (0/−1) at 0.38 eV.", "At a charge of −1, with four unpaired electrons and 91% of the atoms' spin on one Fe, it has 6 Te at 2.86 to 3.18 Å, where Bi had 6 Te at 3.05 to 3.25 Å. At a charge of 0, with five unpaired electrons and 77% of the atoms' spin on one Fe, it has 6 Te at 2.86 to 2.90 Å, where Bi had 6 Te at 3.05 to 3.25 Å, and lies 0.3 Å off the site.", "In HSE06 some of the charge is in a band at a charge of +3, +2, +1 and −2, so those are left out.", "The defect's own relaxation in HSE06 gained 0.08 eV at 0 and 0.07 eV at −1.", "Where Fe has a partly filled d or f shell, its levels are less sure, since its starting structures and spins come from semilocal functionals, and a hybrid too can misplace such a shell."], "on DD-RSH-CAM": ["Our DFT code then relaxed the perfect cell and seven of the defect's structures in DD-RSH-CAM, on the same lattice but without dispersion forces. The perfect cell's atoms hardly moved. The valence-band top and the gap of 0.70 eV are DD-RSH-CAM's by our DFT code for the crystal's own cell, whose atoms were relaxed likewise, but on a k-mesh and with its symmetry kept. That hardly changed the gap. DD-RSH-CAM's share of exact exchange falls from 100% at short range to 4% at long range, which is the inverse of the crystal's electronic permittivity, and is half way between at 0.4 Å.", "At each structure's end our DFT code searched for a lower electronic state, with the net spin free. The atoms were held in that search, so it can miss a state that is lower only once they have moved. For the states that count it found none more than 0.03 eV lower.", "With r²SCAN+rVV10, VASP also relaxed the states that are stable or nearly so in a larger supercell, of 95 atoms whose images lie 15.2 Å apart, and corrected them likewise. That changed their energies by −0.35 eV at +1, −0.32 eV at 0, −0.23 eV at −1 and −0.24 eV at −2. In that cell they and the perfect crystal were last relaxed with four k-points in place of one, which by itself changed their energies by up to 0.21 eV. But at +1 the run with four can't be used, as it didn't finish, moved the far atoms too or brought one of the defect's levels into a band. So the energy there is less sure, and takes that change from the nearest charge that has its own. DD-RSH-CAM wasn't run in that cell, and its energies at those charges are given the same changes. Any other charge takes the change of the nearest one that was repeated.", "As the Fermi level rises through the gap, the defect's charge goes from 0 to −1. (0/−1) isn't settled: at a charge of 0, a further hole may well be held like the one before it, but this method can't show by how much. It isn't known whether the defect can turn positive.", "Counting from the valence-band top, the study from r²SCAN+rVV10's energies, in HSE06's gap of 0.8 eV, has (0/−1) at 0.38 eV. That puts (0/−1) 0.46 eV below HSE06's conduction-band bottom.", "At a charge of −1, with four unpaired electrons and 95% of the atoms' spin on one Fe, it has 6 Te at 2.90 to 3.20 Å, where Bi had 6 Te at 3.06 to 3.26 Å.", "In DD-RSH-CAM some of the charge is in a band at a charge of +3, +2, +1 and −2, so those are left out.", "The defect's own relaxation in DD-RSH-CAM gained 0.12 eV at 0 and 0.13 eV at −1.", "Where Fe has a partly filled d or f shell, its levels are less sure, since its starting structures and spins come from semilocal functionals, and a hybrid too can misplace such a shell.", "These further numbers aren't settled. Another state at a charge of 0 isn't counted, since some of the charge is in a band. If it is counted, then by DD-RSH-CAM's own states, at +3, +2, +1, 0, −1 and −2, (0/−1) lies 0.13 eV inside the valence band. The energy of so spread a hole depends on the cell. At its one k-point, the perfect crystal's highest filled level lies 0.32 eV below the valence-band top, and the hole gains up to 0.07 eV by exchange with itself."]}, "run_times": ["HSE06 single point, with a search for lower states, in our DFT code (50 atoms): 1,021 s on 8 vCPUs (Intel Xeon).", "HSE06 relaxation, with a search for lower states, in our DFT code, 8 runs (50 atoms): 866 to 8,050 s each on 8 vCPUs (AMD EPYC, Intel Xeon).", "HSE06 band edges of the host in our DFT code (5 atoms): 69 s on 16 vCPUs (Intel Xeon).", "HSE06 relaxation of the host's own cell in our DFT code (5 atoms): 56 s on 8 vCPUs (Intel Xeon).", "HSE06 band edges of the host in our DFT code (5 atoms): 27 s on 8 vCPUs (Intel Xeon).", "DD-RSH-CAM single point, with a search for lower states, in our DFT code (50 atoms): 1,189 s on 8 vCPUs (Intel Xeon).", "DD-RSH-CAM relaxation, with a search for lower states, in our DFT code, 8 runs (50 atoms): 533 to 24,063 s each on 8 vCPUs (AMD EPYC, Intel Xeon).", "DD-RSH-CAM band edges of the host in our DFT code (5 atoms): 81 s on 16 vCPUs (Intel Xeon).", "DD-RSH-CAM relaxation of the host's own cell in our DFT code (5 atoms): 15 s on 8 vCPUs (AMD EPYC).", "HSE06 single point of a reference in our DFT code, 2 runs (1 to 2 atoms): 22 to 43 s each on 8 vCPUs (AMD EPYC).", "r²SCAN+rVV10 single point, with a search for lower states, in our DFT code, 3 runs (50 atoms): 93 to 853 s each on 8 vCPUs (Intel Xeon).", "r²SCAN+rVV10 single point of a reference in our DFT code, 2 runs (1 to 2 atoms): 4 s each on 8 vCPUs (AMD EPYC)."]}